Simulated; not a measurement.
{"formula": "LiNbO3", "space_group": "R-3", "property": "point defect", "of": {"defect": "W on Nb's site"}, "method": {"name": "DD-RSH-CAM supercell at one k-point, with the atoms held where r²SCAN left them after a search in PBEsol, and corrected for its size", "program": "VASP 6.6.1, with our DFT code for the band gap and the permittivities, and pydefect 0.10.1 for the correction", "known_error": "Seventeen donors' levels were 0.19 eV from measured ones on average, but the six deeper than 0.1 eV were 0.4 off and the worst 1.7."}, "notes": ["Charges from +1 to −3 were calculated, in a supercell of 80 atoms whose images lie 10.4 Å apart. There, at one mean-value k-point, away from Γ, VASP relaxed 19 defect structures with PBEsol, and then, with r²SCAN, the best at each charge that the defect held. A relaxation stops, often at its first step in the second functional, once it is predicted to gain under 4 meV more in the first or 8 meV in the second, and that gain is counted. One that runs out of steps may have up to 50 meV left. The size correction (after Kumagai and Oba) uses a static permittivity of 11 to 27 by axis.", "VASP then ran DD-RSH-CAM on five of the defect's structures and on the perfect cell, with the atoms held. Those are the states that were stable in r²SCAN or might become so, with any other spin that lay lowest in PBEsol but that neither of the two could hold, and the hybrid hasn't tested any other charge. The valence-band top is the perfect cell's highest level, moved by r²SCAN's step from its k-point to the true top, and the gap of 6.8 eV is DD-RSH-CAM's by our DFT code. DD-RSH-CAM's share of exact exchange falls from 100% at short range to 24% at long range, which is the inverse of the crystal's electronic permittivity, and is half way between at 0.3 Å. Where a band edge is made of d levels whose shell isn't full, DD-RSH-CAM's gap can be far too wide: by 1 to 3 eV in the monoxides from MnO to NiO (Liu et al., 2020, J. Phys.: Condens. Matter 32, 015502). In our tests it is 0.7 eV too wide in TiO₂, whose shell is empty, and in LiCoO₂, whose cobalt has no moment, it is 6.5 eV where HSE06 gives 4.2.", "Where W has a partly filled d or f shell, its levels are less sure, since its structures and spins come from semilocal functionals, and a hybrid too can misplace such a shell.", "Only the nearest neighbours are listed, so longer bonds may be left out.", "The remaining notes are on the crystal's structure and ground state.", "A real form can lie above another if it is made at high pressure or temperature. DFT can also misrank two forms, as r²SCAN puts rutile above anatase, and hcp Co above bcc.", "In a wide-gap oxide of Ti, V, Nb, Ta, Mo or W, the gap in r²SCAN is typically 0 to 15% below the measured edge of absorption, by our tests."], "caution": "Some of these results are doubtful; see the notes after them.", "values": {"host_band_gap_eV": 6.84, "stable_charges": [1, -1, -3], "further_charges_may_be_stable": true, "transition_levels": [{"charges": "+1/-1", "above_valence_band_eV": 5.12, "below_conduction_band_eV": 1.72}, {"charges": "-1/-3", "above_valence_band_eV": 5.87, "below_conduction_band_eV": 0.98}]}, "structure": {"cell": {"a": 5.209, "c": 14.218}, "sites": [["Li", "6c", 0, 0, 0.1432], ["Nb", "6c", 0, 0, 0.3562], ["O", "18f", 0.0289, 0.3173, 0.2556]], "relaxed_in": "r²SCAN", "starting_structure": "a measured one from the Crystallography Open Database"}, "ground_state": {"method": "r²SCAN", "program": "our DFT code", "energy_above_hull_meV_per_atom": 31, "magnetic_order": "none"}, "notes_on_the_results": {"notes": ["As the Fermi level rises through the gap, the defect's charge goes from +1 to −1, then −3. (+1/−1) lies 5.12 eV above the valence-band top and 1.72 eV below the conduction-band bottom. It takes more than one electron at once, but there the charge 0 lies 0.05 eV higher, so near that a negative U isn't shown. (−1/−3) lies 5.87 eV above the valence-band top and 0.98 eV below the conduction-band bottom. It takes more than one electron at once, but there the charge −2 lies 0.03 eV higher, so near that a negative U isn't shown.", "Counting from the valence-band top, the study from r²SCAN's energies, in HSE06's gap of 5.5 eV, has (+1/−1) at 4.33 eV; (−1/−3) at 5.00 eV. That puts (+1/−1) 1.17 eV and (−1/−3) 0.50 eV below HSE06's conduction-band bottom.", "At a charge of +1, it has 6 O at 1.82 to 2.06 Å, where Nb had 6 O at 1.88 to 2.13 Å. At a charge of −1, it has 6 O at 1.83 to 2.15 Å, where Nb had 6 O at 1.88 to 2.13 Å, and lies 0.3 Å off the site. At a charge of −3, it has 6 O at 1.94 to 2.17 Å, where Nb had 6 O at 1.88 to 2.13 Å, and lies 0.3 Å off the site.", "At a charge of −2, DD-RSH-CAM leaves a force of 1.1 eV/Å, net of any in the perfect cell, on an atom of a localised state that misses being stable by 0.03 eV, so that state might gain up to some tenths of an eV by relaxing.", "In the study in r²SCAN, the last electron at a charge of −3 is bound hardly more deeply, if at all, than one that traps itself in the perfect crystal, which gains 0.84 eV with its self-interaction avoided. So it may belong or pass to the host, and that charge may not be stable.", "The remaining notes are on the crystal's structure and ground state.", "The crystal lies 31 meV per atom above another structure of this formula, a measured one (COD 2101175) in space group R3c."]}, "run_times": {"this_property": ["Our DFT code, r²SCAN DFPT permittivity and Born charges with their ground state (10 atoms, 98 k-points, further k-points of its own for the field's response): 5 s on 16 vCPUs (AMD EPYC).", "Our DFT code, RPA@r²SCAN dielectric matrix at one q-point with its ground state (10 atoms, 4 k-points, 1,000 empty bands, 150 eV screening cutoff): 8 s on 16 vCPUs (AMD EPYC).", "Our DFT code, DD-RSH-CAM single point (10 atoms, 4×4×4 k-mesh): 18 s on 16 vCPUs (AMD EPYC).", "Our DFT code, DD-RSH-CAM's screened stand-in single point with band energies (10 atoms, 4×4×4 k-mesh, bands at 3 k-points): 26 s on 16 vCPUs (AMD EPYC).", "Our DFT code, r²SCAN single point (10 atoms, 98 k-points): 4 s on 4 vCPUs (AMD EPYC).", "Our DFT code, HSE06 single point with band energies (10 atoms, 4×4×4 k-mesh, bands at 3 k-points): 20 s on 16 vCPUs (AMD EPYC).", "Our DFT code, r²SCAN single point with band energies (10 atoms, 196 k-points, bands at 4 k-points): 6 s on 4 vCPUs (AMD EPYC).", "Our DFT code, r²SCAN DFPT Γ-point phonons, permittivity and Born charges with their ground state (10 atoms, 98 k-points, further k-points of its own for the field's response): 13 s on 16 vCPUs (AMD EPYC).", "pydefect, finite-size charge corrections, 24 runs: 2 to 4 s each on 4 vCPUs, summing to 63 s.", "Its runs, timed or not, include those on the perfect crystal, and the semilocal search for the defect's structures."]}}